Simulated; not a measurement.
{"formula": "Ti8CoAu3", "space_group": "P4/mmm", "property": "magnetic ground state among collinear orders", "method": {"name": "r²SCAN", "program": "dft", "known_error": "On metals of V to Ni other than oxides and halides in our tests, it told rightly whether a magnet has a net moment or is an antiferromagnet in 82 of 96, made strong magnets' net moments 14% too large on average, and gave moments to 13 of 22 that have no magnetic order. Its competing phases and elements may have used any of our builds. Put on one zero, their energies agreed within 0.13 meV per atom in nine of ten, but about one magnetic run in fifty ended in another state."}, "notes": ["The moments are spins alone, and a site's is that within a sphere whose radius is about 0.4 of its atom's shortest bond.", "A label such as Ti1 counts that element's sites, in the structure's order.", "The values with spin–orbit coupling rest on a further run, with no atom moved and the spins started along c. All the others leave it out.", "r²SCAN puts the magnetic metals Cr, Fe and Co too low in energy beside many of their compounds, so one that has been made can seem unstable, most of all where that element is among its competing phases.", "Plain r²SCAN's moments in the antiferromagnetic metals that we tested were about right where the measured ones are large, but 1 to 2 μB too high where those are about 2 μB or less. Plain r²SCAN also gives moments, small or large, to many metals that have no magnetic order."], "caution": "Some of these results are doubtful; see the notes after them.", "values": {"magnetic_order": "antiferromagnetic", "kind_of_order_is_decided_in_this_method": false, "net_moment_μB_per_formula_unit": 0.0, "site_moments_μB": {"Ti1": [0.06, -0.06], "Ti3": [0.16, -0.16], "Co": [1.24, -1.24]}, "with_spin_orbit": {"sizes_of_spin_moments_μB": {"Ti": {"from": 0.01, "to": 0.16}, "Co": 1.24}}, "without_it_on_the_same_k_points": {"sizes_of_spin_moments_μB": {"Ti": {"from": 0.01, "to": 0.16}, "Co": 1.24}}, "list_of_orders": [{"order": "the ground state's order (spins opposed in none of the Co–Co pairs at 3.00 Å, none at 4.24 Å and all at 21.76 Å)", "energy_meV_per_magnetic_atom": -0.3}, {"order": "parallel spins", "energy_meV_per_magnetic_atom": 0}, {"order": "spins opposed in 1/4 of the Co–Co pairs at 3.00 Å, half at 4.24 Å and all at 21.76 Å", "energy_meV_per_magnetic_atom": 51}, {"order": "spins opposed in half of the Co–Co pairs at 3.00 Å, all at 4.24 Å and all at 21.76 Å", "energy_meV_per_magnetic_atom": 65}, {"order": "spins opposed in all of the Co–Co pairs at 3.00 Å, none at 4.24 Å and all at 21.76 Å", "energy_meV_per_magnetic_atom": 120}]}, "structure": {"cell": {"a": 3.001, "c": 21.764}, "sites": [["Ti", "2g", 0, 0, 0.1535], ["Ti", "2g", 0, 0, 0.3279], ["Ti", "2h", 0.5, 0.5, 0.0687], ["Ti", "2h", 0.5, 0.5, 0.413], ["Co", "1a", 0, 0, 0], ["Au", "1b", 0, 0, 0.5], ["Au", "2h", 0.5, 0.5, 0.2413]], "relaxed_in": "r²SCAN", "starting_structure": "a guess, made by putting other elements into a structure that a learned potential had relaxed, and scaling its cell"}, "ground_state": {"method": "r²SCAN", "program": "dft", "energy_above_hull_meV_per_atom": 62}, "notes_on_the_results": {"notes": ["By their coarse meshes of k-points, the list's energies can be several meV off.", "The magnetic order is undecided, since the lowest states are too close to rank with confidence. One of them has a net moment of 0.5 μB per formula unit, and the values are for another. Spins are parallel out to 21.64 Å, and opposed in all of the Co–Co pairs at 21.76 Å and in none at 21.85 Å. The spins form alternating (001) layers, 21.8 Å apart.", "This is the lowest state found from nine collinear starts. The list's distances and energies, per Co, are from rougher runs with fewer k-points, on the structure relaxed from parallel spins. With the full k-points, and relaxed only where that promised a gain, this state lies 0.8 meV per Co below parallel spins. Relaxing this order promised next to no gain, so its structure is the one to which the parallel start relaxed. The list leaves out further states, from +65 up."]}}